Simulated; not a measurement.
{"formula": "Tl3OCl", "space_group": "P6_3/mmc", "property": "band gap", "method": {"name": "HSE06, without phonons or spin–orbit coupling, but for the values that name the coupling", "program": "dft", "known_error": "In our tests on ten halides of Tl or Pb, HSE06 without spin–orbit coupling missed the measured gap by 0.3 eV on average, either way."}, "notes": ["The change that spin–orbit coupling makes to the gap is from HSE06 made self-consistent with it.", "In our tests on five halides of Tl or Pb, HSE06's gap with the coupling was 0.4 to 1.0 eV narrower than the measured one."], "values": {"band_gap_eV": 1.99, "gap_type": "direct", "valence_top_at": "M", "conduction_bottom_at": "M", "least_direct_gap_eV": 1.99, "band_gap_with_spin_orbit_eV": 1.78, "least_direct_gap_with_spin_orbit_eV": 1.78}, "structure": {"cell": {"a": 6.866, "c": 6.231}, "sites": [["Tl", "6h", 0.8334, 0.6668, 0.25], ["O", "2a", 0, 0, 0], ["Cl", "2c", "1/3", "2/3", 0.25]], "relaxed_in": "r²SCAN+rVV10", "starting_structure": "a calculated one from the Open Quantum Materials Database"}, "ground_state": {"method": "r²SCAN+rVV10", "program": "dft", "energy_above_hull_meV_per_atom": 34, "band_gap_eV": 1.62, "band_gap_with_spin_orbit_eV": 1.39, "magnetic_order": "none"}, "run_times": {"this_property": ["HSE06 single point with band energies, 2 runs (10 atoms): 11 s (3×3×3 k-mesh, bands at 1 k-point) and 12 s (4×4×4 k-mesh, bands at 2 k-points) on 16 vCPUs.", "HSE06+SOC single point with band energies (10 atoms, 3×3×3 k-mesh, bands at 1 k-point): 1.7 min on 16 vCPUs (Intel Xeon).", "Together these used 33 vCPU-minutes."]}}